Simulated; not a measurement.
{"subject": "A step of wet etching: the Ge–Si bond of GeH₃–SiH₃, attacked in water by NH₂O⁻, with 3 further water molecules", "context": "The cluster is a free molecule that stands for one site of SiGe, with no lattice to hold it. The etchant is met in alkalis with hydroxylamine. Clusters and etchants are crossed systematically, so this needn't be a workable etch, and one step's rate isn't a film's etch rate.", "cluster_smiles": "[GeH3:1][SiH3:2]", "etchant_smiles": "[O-:3]N", "numbered_atoms": "1 is the centre, 2 leaves it, and 3 or an atom like it attacks. Protons on N, O, S and halogens are free to move, so the names are of the starting forms.", "total_charge": -1, "method": {"search": "A learned potential (OrbMol-v2), with a correction for the solvent that we fitted to DFT, searched at random for the complexes, intermediates and saddles, with protons passing directly or by way of the other molecules. It kept only paths on which the named etchant breaks the named bond, though a water may bind the centre too, and which leave the cluster's other bonds whole. So an attack by another of the molecules, on another bond or on a capping group may be faster. Most of that search ran on a quicker network that we taught to copy the potential, which then refined the lowest. All structures are closed shells, so no path by way of radicals, or of the solid's own electrons and holes, was searched.", "structures_and_vibrations": "B3LYP-D4 in PySCF, in a C-PCM continuum of water with SMD's radii (but at least 2 Å for metals), then converged the lowest candidates, followed each saddle downhill to both its ends by relaxations in short steps, and gave the vibrations, by differences of its forces. Its basis is def2-SVP on H to F, and def2-TZVP on heavier atoms without the main groups' f functions, with diffuse functions on N, chalcogens and halogens. Every structure, vibration and energy here is from DFT or beyond. ", "energies": "Final energies are single points by PySCF, in the def2-TZVPD basis with density fitting, in SMD's continuum of water at 25 °C, with SMD18's radii for Br and I and at least 2 Å for each metal. Elements past Kr have def2's scalar-relativistic core potentials, and there is no other relativity, no spin–orbit coupling and no counterpoise correction. The second continuum is C-PCM, with 1.2 times the van der Waals radii (1.32 Å for H, and at least 2.4 Å for metals) and no surface tensions. The values in a vacuum are on the same structures. There most ions with two or more negative charges don't bind their last electrons, which only the basis holds in. CCSD(T) is a composite estimate of its basis limit in a vacuum, with ωB97M-V's solvation energy added: Hartree–Fock in quadruple zeta, MP2's correlation extrapolated from triple and quadruple zeta (both by PySCF), and Psi4's DLPNO-CCSD(T) less its local MP2 in triple zeta, with its normal cut-offs, but for a tight one on pairs and looser ones on triples. The bases are jun-cc-pV(n+d)Z for H, B to F and Al to Cl, cc-pwCVnZ for the d block, and aug-cc-pwCVnZ less its highest diffuse shell for the heavier p block, with core potentials from Cu on. The d block's outer cores and the heavier p block's d shells are correlated, and other cores are frozen. On 14 small reactions of ours, the local approximation was 0.014 eV (0.6% of their mean size) from canonical CCSD(T) on average, and at most 0.04 eV (3%), and bound every complex a little too weakly.", "charges_and_bond_orders": "Charges, Wiberg's bond orders (both in intrinsic atomic orbitals) and frontier levels are ωB97M-V's in SMD. Atoms are numbered by their lines in that point's own structure, and angles are in degrees.", "free_energies": "A free energy adds to each method's energy the zero-point and thermal terms of a rigid rotor and harmonic oscillator, with Grimme's free-rotor entropy for soft modes, at 1 mol/L. Each state is the lowest arrangement that was found for it, with no symmetry number or entropy of conformers, so values are for one bond. Changes of conformer and of hydrogen bonds, the moves of protons away from an intermediate's centre or within the reactants' and products' complexes, and a metal's uptake of water are all taken to be fast.", "barriers_and_rates": "The barrier is the largest rise in free energy along the path, from the separate reactants, their complex, or any intermediate that is reached before that rise's top. B3LYP-D4, with estimated thermal terms, judges which minima off the path are so reached. But where such a minimum seemed deep enough to raise the barrier, and its way in lay within about 30 kJ/mol of that top, ωB97M-V at 25 °C settles it for all methods. Every method's barrier is along the path that is lowest by ωB97M-V, which needn't be its own lowest. Rates are Eyring's, with no tunnelling or recrossing. The continuum is that of pure water at 25 °C at every temperature, which is a rough stand-in for a hot or concentrated bath, and its own entropy is counted in the energy. Bringing molecules together costs a gas's entropy here, so a barrier from the separate reactants probably grows too fast with temperature, by roughly 15 kJ/mol in 100 K, and these rates give no reliable activation energy."}, "known_errors": "These calculations missed their check against measurements, in every method. On 31 measured rates of molecules in water, ωB97M-V's barriers are 13 kJ/mol (17%) off on average, which is over a hundredfold in rate. It orders 49 of 53 clearly different pairs of molecules' rates rightly, but its differences are about as far off as the measured ones are large. Against 19 etch rates of Si, Ge and their compounds, each taken as one site's barrier, it's 27 kJ/mol (30%) off, and orders only 16 of 21 clear pairs rightly, so it doesn't predict selectivities. Its 22 activation energies are 30 kJ/mol (51%) too low on average. No molecule tested an oxidation, fluoride's attack on Si, or any bond of Si or Ge but Si–O, and nothing tested HfO₂, ZrO₂, a low-k film or any III–V compound but AlN. For bonds of Ge, ωB97M-V rightly makes SiGe slower than Si in TMAH, but with a barrier 40 kJ/mol (46%) too high. That of Ge in H₂O₂ is 57 (83%) too high, which wrongly makes it slower than Si there, though it really etches far faster. In our own tests, three new searches in place of the one, with an earlier and less thorough way of following them up, moved 102 barriers by 4 kJ/mol (6%) on average, 13 of them by over 10, and by at most 26. Converging and vibrating the structures again in a triple-zeta basis on every atom moved 21 smaller cases' barriers by 1.2 kJ/mol (1.4%) on average, and by at most 4. The forces leave out the grid's response. Adding it, on a finer grid, moved 34 structures' free energies by 0.3 kJ/mol on average (0.4% of a typical barrier), and by at most 3.", "separate_reactants": {"about": "The zero of every level is the cluster alone at 1 mol/L, and the etchant together with its waters at 1 mol/L, each in the continuum. The etchant's waters are arranged as in a further search, for forms with fewer hydrogen bonds, whose softer vibrations lower the free energy. ", "cluster": {"centre": "Ge2", "centre's_charge": 0.23, "centre's_neighbours": [{"atoms": "Ge2–Si1", "group": "SiH₃, which leaves", "length_ang": 2.39, "bond_order": 1.01, "charge": 0.43}, {"atoms": "Ge2–H6", "group": "H", "length_ang": 1.542, "bond_order": 0.97, "charge": -0.09, "angle_from_the_leaving_atom": 111}, {"atoms": "Ge2–H7", "group": "H", "length_ang": 1.542, "bond_order": 0.97, "charge": -0.09, "angle_from_the_leaving_atom": 111}, {"atoms": "Ge2–H8", "group": "H", "length_ang": 1.542, "bond_order": 0.97, "charge": -0.09, "angle_from_the_leaving_atom": 111}], "highest_filled_eV": -10.049, "lowest_empty_eV": 1.314}, "etchant_with_its_waters": {"molecules": "H₂NO⁻ + 3 H₂O", "highest_filled_eV": -8.154, "imaginary_modes_counted_as_real_per_cm": ["20i"]}}, "mechanism": "direct: no adduct of the new group was found to lie on the path", "lowest_path_found": [{"point": "the reactants' complex", "molecules": "GeSiH₆ + H₂NO⁻ + 3 H₂O", "free_energy_at_25_C_kJ_per_mol": {"ωB97M-V": 36.2, "PBE0-D3(BJ)": 35.2, "r²SCAN-D4": 34.4, "LC-ωPBE-D3(BJ)": 36.6, "CCSD(T)": 40.0, "ωB97M-V in C-PCM": 47.3}, "energy_without_thermal_terms_by_ωB97M-V_kJ_per_mol": -25.9, "centre": "Ge1", "centre's_charge": 0.22, "centre's_neighbours": [{"atoms": "Ge1–Si2", "group": "SiH₃, which leaves", "length_ang": 2.389, "bond_order": 1.01, "charge": 0.42}, {"atoms": "Ge1–H8", "group": "H", "length_ang": 1.541, "bond_order": 0.97, "charge": -0.09, "angle_from_the_leaving_atom": 112}, {"atoms": "Ge1–H9", "group": "H", "length_ang": 1.541, "bond_order": 0.97, "charge": -0.09, "angle_from_the_leaving_atom": 111}, {"atoms": "Ge1–H10", "group": "H", "length_ang": 1.545, "bond_order": 0.97, "charge": -0.09, "angle_from_the_leaving_atom": 109}]}, {"point": "held point 1", "what": "No lower saddle was found for this part, in which Ge1–O3 forms and Ge1–Si2 breaks. In its place this is the structure relaxed with Ge1–Si2 held apart, from which DFT falls to the bonded side when it's let go.", "force_left_on_that_bond_eV_per_ang": 0.08, "free_energy_at_25_C_kJ_per_mol": {"ωB97M-V": 109.4, "PBE0-D3(BJ)": 115.4, "r²SCAN-D4": 118.6, "LC-ωPBE-D3(BJ)": 126.5, "CCSD(T)": 119.1, "ωB97M-V in C-PCM": 105.5}, "energy_without_thermal_terms_by_ωB97M-V_kJ_per_mol": 55.3, "centre": "Ge1", "centre's_charge": 0.79, "centre's_neighbours": [{"atoms": "Ge1–Si2", "group": "SiH₃, which leaves", "length_ang": 3.907, "bond_order": 0.05, "charge": -0.3}, {"atoms": "Ge1–O3", "group": "O(N)", "length_ang": 1.852, "bond_order": 0.68, "charge": -0.63, "hydrogen_bonds_accepted": 0, "angle_from_the_leaving_atom": 161}, {"atoms": "Ge1–H8", "group": "H", "length_ang": 1.533, "bond_order": 0.94, "charge": -0.1, "angle_from_the_leaving_atom": 76}, {"atoms": "Ge1–H9", "group": "H", "length_ang": 1.534, "bond_order": 0.94, "charge": -0.11, "angle_from_the_leaving_atom": 89}, {"atoms": "Ge1–H10", "group": "H", "length_ang": 1.532, "bond_order": 0.95, "charge": -0.09, "angle_from_the_leaving_atom": 62}]}, {"point": "intermediate 1", "what": "an intermediate with the bond broken and a new group on the centre", "molecules": "GeH₅NO + SiH₃⁻ + 3 H₂O", "free_energy_at_25_C_kJ_per_mol": {"ωB97M-V": 105.7, "PBE0-D3(BJ)": 110.7, "r²SCAN-D4": 112.3, "LC-ωPBE-D3(BJ)": 124.9, "CCSD(T)": 114.0, "ωB97M-V in C-PCM": 108.0}, "energy_without_thermal_terms_by_ωB97M-V_kJ_per_mol": 47.1, "centre": "Ge1", "centre's_charge": 0.82, "centre's_neighbours": [{"atoms": "Ge1–Si2", "group": "SiH₃, which leaves", "length_ang": 6.113, "bond_order": 0, "charge": -0.32}, {"atoms": "Ge1–O3", "group": "O(N)", "length_ang": 1.849, "bond_order": 0.68, "charge": -0.6, "hydrogen_bonds_accepted": 1, "angle_from_the_leaving_atom": 20}, {"atoms": "Ge1–H8", "group": "H", "length_ang": 1.532, "bond_order": 0.95, "charge": -0.09, "angle_from_the_leaving_atom": 113}, {"atoms": "Ge1–H9", "group": "H", "length_ang": 1.535, "bond_order": 0.94, "charge": -0.1, "angle_from_the_leaving_atom": 112}, {"atoms": "Ge1–H10", "group": "H", "length_ang": 1.534, "bond_order": 0.94, "charge": -0.1, "angle_from_the_leaving_atom": 88}]}, {"point": "saddle 1", "what": "Between the two ends of its descents, H21 moves from O7 to Si2.", "unstable_mode_per_cm": "1373i", "that_mode_mostly_changes": ["O7–H21", "Si2–H21"], "free_energy_at_25_C_kJ_per_mol": {"ωB97M-V": 127.7, "PBE0-D3(BJ)": 128.7, "r²SCAN-D4": 123.3, "LC-ωPBE-D3(BJ)": 138.0, "CCSD(T)": 139.5, "ωB97M-V in C-PCM": 129.1}, "energy_without_thermal_terms_by_ωB97M-V_kJ_per_mol": 84.9, "centre": "Ge1", "centre's_charge": 0.81, "centre's_neighbours": [{"atoms": "Ge1–Si2", "group": "SiH₃, which leaves", "length_ang": 3.826, "bond_order": 0, "charge": 0.06}, {"atoms": "Ge1–O3", "group": "O(N)", "length_ang": 1.846, "bond_order": 0.69, "charge": -0.63, "hydrogen_bonds_accepted": 0, "angle_from_the_leaving_atom": 158}, {"atoms": "Ge1–H8", "group": "H", "length_ang": 1.533, "bond_order": 0.95, "charge": -0.09, "angle_from_the_leaving_atom": 100}, {"atoms": "Ge1–H9", "group": "H", "length_ang": 1.533, "bond_order": 0.94, "charge": -0.1, "angle_from_the_leaving_atom": 61}, {"atoms": "Ge1–H10", "group": "H", "length_ang": 1.533, "bond_order": 0.93, "charge": -0.11, "angle_from_the_leaving_atom": 66}], "other_changing_bonds": [{"atoms": "Si2–H21", "length_ang": 1.794, "bond_order": 0.62}, {"atoms": "O7–H21", "length_ang": 1.305, "bond_order": 0.34}]}, {"point": "the products' complex", "molecules": "GeH₆NO₂⁻ + SiH₄ + 2 H₂O", "free_energy_at_25_C_kJ_per_mol": {"ωB97M-V": 24.9, "PBE0-D3(BJ)": 44.5, "r²SCAN-D4": 32.8, "LC-ωPBE-D3(BJ)": 38.4, "CCSD(T)": 41.2, "ωB97M-V in C-PCM": 27.5}, "energy_without_thermal_terms_by_ωB97M-V_kJ_per_mol": -34.6, "centre": "Ge1", "centre's_charge": 0.8, "centre's_neighbours": [{"atoms": "Ge1–Si2", "group": "SiH₄, which leaves", "length_ang": 4.141, "bond_order": 0, "charge": 0.58}, {"atoms": "Ge1–O3", "group": "O(N)", "length_ang": 2.079, "bond_order": 0.39, "charge": -0.61, "hydrogen_bonds_accepted": 1}, {"atoms": "Ge1–O5", "group": "OH", "length_ang": 1.967, "bond_order": 0.52, "charge": -1.0, "hydrogen_bonds_accepted": 0}, {"atoms": "Ge1–H8", "group": "H", "length_ang": 1.542, "bond_order": 0.92, "charge": -0.15}, {"atoms": "Ge1–H9", "group": "H", "length_ang": 1.549, "bond_order": 0.91, "charge": -0.15}, {"atoms": "Ge1–H10", "group": "H", "length_ang": 1.545, "bond_order": 0.9, "charge": -0.15}]}], "barrier": {"at_25_C_kJ_per_mol": {"ωB97M-V": 127.7, "PBE0-D3(BJ)": 128.7, "r²SCAN-D4": 123.3, "LC-ωPBE-D3(BJ)": 138.0, "CCSD(T)": 139.5, "ωB97M-V in C-PCM": 129.1}, "range_over_the_methods_kJ_per_mol": 16.2, "that_range_as_percent_of_ωB97M-V's_barrier": 13, "by_ωB97M-V_it_runs": "from the separate reactants to saddle 1", "its_parts_by_ωB97M-V_kJ_per_mol": {"energy_in_a_vacuum": 53.6, "the_continuum": 31.3, "zero_point_energy": -6.6, "thermal_enthalpy": 0.1, "minus_T_times_entropy": 49.4}, "the_same_rise_by_the_structures'_B3LYP-D4_kJ_per_mol": 135.0}, "rates": [{"celsius": 25, "barrier_by_ωB97M-V_kJ_per_mol": 127.7, "log10_of_the_rate_per_second_with_1_mol_per_L_of_etchant": {"ωB97M-V": -9.6, "PBE0-D3(BJ)": -9.8, "r²SCAN-D4": -8.8, "LC-ωPBE-D3(BJ)": -11.4, "CCSD(T)": -11.7, "ωB97M-V in C-PCM": -9.8}, "log10_of_the_dilute_rate_constant_from_the_separate_reactants_by_ωB97M-V_L_per_mol_s": -9.6}, {"celsius": 80, "barrier_by_ωB97M-V_kJ_per_mol": 137.0, "log10_of_the_rate_per_second_with_1_mol_per_L_of_etchant": {"ωB97M-V": -7.4, "PBE0-D3(BJ)": -7.5, "r²SCAN-D4": -6.7, "LC-ωPBE-D3(BJ)": -8.9, "CCSD(T)": -9.1, "ωB97M-V in C-PCM": -7.6}}], "net_reaction": {"about": "That bond's reaction with the neutral reagent, between separate molecules in the continuum with no explicit water, each at 1 mol/L but for water, which is pure. Against eight measured equilibria, ωB97M-V's net reactions are 28 kJ/mol (109%) too favourable for the four in which HF replaces a borate's OH, and 6 (47%) off on average for the rest.", "smiles": "NO + [SiH3][GeH3] >> N[O][GeH3] + [SiH4]", "free_energy_at_25_C_kJ_per_mol": {"ωB97M-V": -3.6, "PBE0-D3(BJ)": 12.1, "r²SCAN-D4": 0.5, "LC-ωPBE-D3(BJ)": 5.7, "CCSD(T)": 1.0, "ωB97M-V in C-PCM": -1.5}, "energy_without_thermal_terms_by_ωB97M-V_kJ_per_mol": 1.9}, "starts_in_the_search": 8986, "series": ["Ge–SiH₃, with H or SiH₃ on the centre, in which what changes is the number of SiH₃ groups on the centre", "Ge–SiH₃, with H or OH on the centre, in which what changes is the number of OH groups on the centre", "Ge–SiH₃, with H or F on the centre, in which what changes is the number of F groups on the centre", "MH₃–M′H₃, in which what changes is the elements M and M′", "GeH₃–SiH₃ with each etchant"], "structures_ang": {"the separate cluster": ["Si -0.064 -1.006 -0.659", "Ge 0.063 0.990 0.649", "H -1.444 -1.201 -1.174", "H 0.865 -0.924 -1.816", "H 0.305 -2.189 0.162", "H -0.323 2.220 -0.197", "H 1.495 1.201 1.182", "H -0.896 0.911 1.854"], "the reactants' complex": ["Ge -1.232 -0.634 -1.578", "Si -2.028 -1.979 0.228", "O 0.705 0.921 1.111", "N 1.152 1.916 0.187", "O 3.482 0.802 -0.692", "O 1.968 -1.275 0.676", "O -1.734 1.459 1.720", "H -1.427 0.870 -1.301", "H 0.262 -0.891 -1.853", "H -2.017 -0.980 -2.864", "H -2.044 -3.408 -0.187", "H -3.416 -1.585 0.585", "H -1.170 -1.850 1.430", "H 0.419 2.034 -0.524", "H 3.265 -0.076 -0.323", "H 1.182 2.812 0.688", "H 2.659 1.326 -0.431", "H 1.441 -0.403 0.836", "H 1.509 -1.707 -0.059", "H -2.213 1.425 0.880", "H -0.764 1.224 1.473"], "held point 1": ["Ge 0.101 0.575 1.216", "Si -3.244 1.695 -0.464", "O 1.580 0.574 2.329", "N 2.667 -0.195 1.793", "O -1.899 -1.183 -1.578", "O 0.716 -0.865 -2.534", "O 2.442 -1.767 -0.518", "H 0.548 1.208 -0.107", "H -0.329 -0.890 1.061", "H -0.872 1.435 2.029", "H -4.371 2.156 -1.389", "H -2.549 3.050 -0.340", "H -4.037 1.782 0.840", "H 2.947 -0.828 2.549", "H 3.443 0.466 1.684", "H -1.859 -1.774 -0.809", "H -2.255 -0.319 -1.203", "H -0.194 -0.967 -2.174", "H 1.311 -1.156 -1.807", "H 3.344 -1.813 -0.869", "H 2.510 -1.184 0.290"], "intermediate 1": ["Ge -0.784 -0.016 -2.833", "Si -0.553 0.417 3.260", "O -1.289 0.379 -1.099", "N -0.343 1.228 -0.424", "O 1.700 -2.107 0.033", "O 2.329 0.542 -0.764", "O -1.023 -1.778 0.701", "H -2.021 -0.759 -3.345", "H -0.534 1.332 -3.525", "H 0.478 -0.886 -2.763", "H 0.547 0.064 4.262", "H -0.153 1.885 3.083", "H -1.656 0.665 4.289", "H -0.452 0.985 0.573", "H -0.707 2.183 -0.520", "H 1.958 -1.204 -0.255", "H 0.748 -2.022 0.269", "H 2.539 0.555 -1.710", "H 1.383 0.861 -0.710", "H -1.248 -1.145 -0.015", "H -0.919 -1.178 1.495"], "saddle 1": ["Ge -1.819 0.542 -0.241", "Si -0.310 -2.838 -1.210", "O -1.850 2.322 0.249", "N -0.520 2.822 0.475", "O 1.276 -0.205 2.535", "O 1.835 1.638 -0.698", "O 1.838 -0.987 0.038", "H -3.310 0.247 -0.441", "H -0.986 0.447 -1.525", "H -1.195 -0.220 0.934", "H -0.269 -3.058 -2.705", "H -0.432 -4.256 -0.700", "H -1.726 -2.334 -1.025", "H -0.440 2.950 1.490", "H -0.528 3.767 0.079", "H 0.432 0.258 2.431", "H 2.684 -1.452 -0.063", "H 1.850 0.676 -0.452", "H 1.010 1.993 -0.288", "H 1.498 -0.519 1.610", "H 0.960 -1.793 -0.494"], "the products' complex": ["Ge -0.861 -1.580 -1.283", "Si 1.056 2.084 -1.051", "O -0.162 -0.451 0.316", "N 1.012 -0.951 0.932", "O -1.508 -2.573 -2.854", "O 1.072 0.653 3.166", "O -1.509 1.148 1.895", "H 0.484 -1.327 -1.994", "H -0.934 -2.789 -0.319", "H -2.009 -0.546 -1.307", "H 1.696 3.250 -1.723", "H -0.217 1.799 -1.751", "H 1.990 0.940 -1.148", "H 1.771 -0.901 0.240", "H 0.871 -1.954 1.114", "H -2.419 -2.870 -2.709", "H 0.813 2.452 0.362", "H 0.185 1.026 2.999", "H 1.174 0.030 2.386", "H -1.503 2.016 1.466", "H -1.003 0.544 1.264"]}, "run_times": ["search by a learned potential (OrbMol-v2) plus a model of solvation, 2 runs (13 to 21 atoms): 217 to 884 s each on 16 vCPUs (AMD EPYC).", "convergence of saddles, with the descents to their ends, by B3LYP-D4 in C-PCM water, in PySCF, 7 runs (21 atoms): 368 to 969 s each on 8 vCPUs (AMD EPYC).", "relaxation of the lowest candidates by B3LYP-D4 in C-PCM water, in PySCF, 3 runs (21 atoms): 270 to 341 s each on 8 vCPUs (AMD EPYC, Intel Xeon).", "vibrations by B3LYP-D4 in C-PCM water, in PySCF, 5 runs (21 atoms): 310 to 607 s each on 16 vCPUs (AMD EPYC, Intel Xeon).", "def2-TZVPD single points in PySCF, in four functionals in SMD water, and in ωB97M-V also in C-PCM and a vacuum, 13 runs (5 to 21 atoms): 28 to 694 s each on 4 vCPUs (AMD EPYC, Intel Xeon).", "search by a learned potential (OrbMol-v2) plus a model of solvation, 4 runs (5 to 8 atoms): 16 to 140 s each on 4 vCPUs (AMD EPYC).", "relaxation of the lowest candidates by B3LYP-D4 in C-PCM water, in PySCF, 5 runs (5 to 13 atoms): 14 to 147 s each on 4 vCPUs (AMD EPYC).", "vibrations by B3LYP-D4 in C-PCM water, in PySCF, 5 runs (5 to 13 atoms): 13 to 181 s each on 4 vCPUs (AMD EPYC)."]}